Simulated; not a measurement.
{"formula": "Ag2Cr3SbS8", "space_group": "R-3m", "property": "band gap and magnetic moments under pressure", "method": {"name": "r²SCAN, from cells of slightly less and more volume with the shape and atoms relaxed, at 0 K", "program": "dft", "known_error": "In our tests of r²SCAN on nine mostly stiff crystals without moments, the gap's dE/d ln V was on average 1.0 eV from the measured one and its dE/dP 7 meV per GPa, though a soft crystal's error per GPa can be many times that, and those tests say nothing of a magnet's slopes."}, "notes": ["The slopes leave out spin–orbit coupling, which can change them.", "The remaining notes are on the crystal's structure and ground state.", "r²SCAN can choose the wrong magnetic order, or give one to a crystal that really has none."], "caution": "Some of these results are doubtful; see the notes after them.", "structure": {"cell": {"a": 7.252, "c": 18.098}, "sites": [["Ag", "6c", 0, 0, 0.3672], ["Cr", "9d", 0.5, 0, 0.5], ["Sb", "3a", 0, 0, 0], ["S", "6c", 0, 0, 0.2333], ["S", "18h", 0.1538, 0.8462, 0.0916]], "relaxed_in": "r²SCAN", "starting_structure": "a guess, made by putting other elements into another crystal's structure, and relaxing or resizing it with learned potentials"}, "values": {"gap_slope_with_pressure_meV_per_GPa": 5.5, "gap_slope_with_log_volume_eV": -0.45, "least_direct_gap_slope_with_log_volume_eV": -0.45, "log_moment_slope_with_log_volume": 0.5, "hydrostatic_bulk_modulus_GPa": 82.9}, "ground_state": {"method": "r²SCAN", "program": "dft", "energy_above_hull_meV_per_atom": 0, "band_gap_eV": 0.09, "band_gap_with_spin_orbit_eV": 0.07, "magnetic_order": "antiferromagnetic"}, "notes_on_the_results": {"notes": ["With 1% less and more volume (steps of 0.01 in ln V), and the shape and atoms relaxed, in the same magnetic order, the pressure changes by +0.85 and −0.81 GPa, which is a bulk modulus of 82.9 GPa. Each 1% of volume changes a by 0.37% and c by 0.26%.", "The r²SCAN gap changes by +4 meV when squeezed and by −5 meV when stretched, so dE/d ln V is −0.45 eV and dE/dP is 5.5 meV per GPa.", "The gap stays direct, so the least direct gap has nearly the same slope.", "The integral of the spin density's size, which is 0.74 μB per atom, changes by −0.49% when squeezed and by +0.50% when stretched, so d ln m/d ln V is 0.50.", "A slope of under 1 eV in the volume is within the method's error, so even its sign is unsure.", "The remaining notes are on the crystal's structure and ground state.", "The ground state's band edges weren't searched for again with spin–orbit coupling, so its gap with that may be too wide.", "Calculated moments can open a gap as narrow as this crystal's in one that is really a metal, as r²SCAN's do in TaSe₂, though a real gap may also be wider."]}, "run_times": {"this_property": ["r²SCAN relaxation in a fixed cell, 5 runs (28 atoms, 196 k-points, spin-polarised): from 36 s (1 step) to 60 s (4 steps) on 16 vCPUs (AMD EPYC), summing to 3.8 min.", "r²SCAN single point with band energies, 3 runs (28 atoms, 196 k-points, spin-polarised): from 40 s (bands at 50 k-points) to 55 s (bands at 68 k-points) on 16 vCPUs (AMD EPYC), summing to 2.4 min.", "Together these used 99 vCPU-minutes."]}}